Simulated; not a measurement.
{"formula": "Rb2Zn3GeP4", "space_group": "C222", "property": "electric field gradients and quadrupole couplings", "method": {"name": "r²SCAN", "program": "dft", "known_error": "In our tests on 74 crystals, 83 quadrupole couplings of various elements lay typically 10% from the measured ones, and within 25% four times in five, though small ones can be far off."}, "notes": ["The gradients are for atoms at rest. Vzz is the tensor's principal value of largest size. A coupling is the size of eQVzz/h, for the isotope's tabulated quadrupole moment Q (Stone, IAEA, INDC(NDS)-0833, 2021). A site's number counts its element's sites in the structure's order."], "caution": "Some of these results are doubtful; see the notes after them.", "structure": {"cell": {"a": 5.648, "b": 14.449, "c": 5.642}, "sites": [["Rb", "4k", 0.25, 0.25, 0.2477], ["Zn", "2a", 0, 0, 0], ["Zn", "2b", 0, 0.5, 0], ["Zn", "2c", 0.5, 0, 0.5], ["Ge", "2d", 0, 0, 0.5], ["P", "8l", 0.2396, 0.0985, 0.7395]], "relaxed_in": "r²SCAN", "starting_structure": "a calculated one, made by putting other elements into a structure from the Materials Project or the Crystallography Open Database and relaxing it with the learned potential PET-OMat"}, "values": {"sites": {"Rb": {"Vzz_1e21_V_per_m2": -2.2, "asymmetry": 0.29, "isotope": "87Rb", "quadrupole_coupling_size_MHz": 7.11, "highest_NQR_line_MHz": 3.6}, "Zn1": {"Vzz_1e21_V_per_m2": 1.12, "asymmetry": 0.91, "Vzz_axis": "along c", "isotope": "67Zn", "quadrupole_coupling_size_MHz": 3.31, "highest_NQR_line_MHz": 0.888}, "Zn2": {"Vzz_1e21_V_per_m2": 1.42, "asymmetry": 0.01, "Vzz_axis": "along b", "isotope": "67Zn", "quadrupole_coupling_size_MHz": 4.2, "highest_NQR_line_MHz": 1.26}, "Zn3": {"Vzz_1e21_V_per_m2": 1.11, "asymmetry": 0.93, "Vzz_axis": "along a", "isotope": "67Zn", "quadrupole_coupling_size_MHz": 3.27, "highest_NQR_line_MHz": 0.875}, "Ge": {"Vzz_1e21_V_per_m2": -2.09, "asymmetry": 0.01, "isotope": "73Ge", "quadrupole_coupling_size_MHz": 9.92, "highest_NQR_line_MHz": 1.65}, "P": {"Vzz_1e21_V_per_m2": 6.0, "asymmetry": 0.01}}}, "ground_state": {"method": "r²SCAN", "program": "dft", "energy_above_hull_meV_per_atom": 40, "magnetic_order": "none"}, "notes_on_the_results": {"notes": ["Where the asymmetry is near 1, Vzz's sign and axis say little.", "The remaining notes are on the crystal's structure and ground state.", "In r²SCAN, a gap as narrow as this crystal's is often half the real one, or less."]}, "run_times": {"this_property": ["r²SCAN single point with electric field gradients (10 atoms, 160 k-points): 18 s on 4 vCPUs (AMD EPYC)."]}}